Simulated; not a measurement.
{"formula": "CaBi2Te4", "space_group": "R-3m", "property": "one free layer's structure and bands, and the energy to peel it off the crystal", "method": {"name": "r²SCAN+rVV10, with HSE06 for the gap that is marked so", "program": "dft", "known_error": "In our tests its exfoliation energies lay within the wide scatter of measurements for three crystals and 35% under the one measurement for a fourth, the gaps of 11 monolayers were on average a fifth narrower than tunnelling spectra give on a substrate (which itself narrows them), and the ionisation energies of three dichalcogenides were within 0.15 eV of the usual values on a substrate, so that with the narrow gaps their affinities came out 0.4 to 0.6 eV too large, while wide-gap BN's ionisation energy was 1.5 eV too small. Those tests were all without HSE06."}, "notes": ["The layer's other figures leave out spin–orbit coupling.", "The shortest contact between the crystal's layers is Te–Te.", "The layer was relaxed with about 14 Å of vacuum between its images, keeping its symmetry, and wasn't tested for distortions or unstable vibrations. Its cell is converged to about 0.3% by its stress, with any steps made between relaxations in fixed cells.", "The space group and the ground state are the bulk crystal's, as are the sizes of the errors in the later notes, though their warnings about the method hold for the layer too.", "The remaining notes are on the crystal's structure and ground state.", "Without spin–orbit coupling, the gap in r²SCAN+rVV10 of a compound of Pb, Bi or Po can be far wider than the real one, as it is in PbTe and Bi₂Te₃.", "With spin–orbit coupling a gap in r²SCAN+rVV10 is usually too narrow, so it needn't be nearer the real one than the gap without."], "caution": "Some of these results are doubtful; see the notes after them.", "structure": {"free_layer": {"layer_group_in_its_standard_setting": "p-3m1", "cell": {"a": 4.408, "b": 4.408, "gamma": 120.0}, "columns": ["element", "x", "y", "height_Å"], "atoms": [["Ca", 0.0, 0.0, 0.0], ["Bi", 0.6667, 0.3333, -3.928], ["Bi", 0.3333, 0.6667, 3.928], ["Te", 0.0, 0.0, -5.61], ["Te", 0.3333, 0.6667, -1.854], ["Te", 0.6667, 0.3333, 1.854], ["Te", 0.0, 0.0, 5.61]], "relaxed_in": "r²SCAN+rVV10"}, "bulk_crystal": {"cell": {"a": 4.423, "c": 42.693}, "sites": [["Ca", "3a", 0, 0, 0], ["Bi", "6c", 0, 0, 0.4251], ["Te", "6c", 0, 0, 0.1311], ["Te", "6c", 0, 0, 0.2898]], "relaxed_in": "r²SCAN+rVV10", "starting_structure": "a calculated one, made by putting other elements into a structure from the Materials Project or the Crystallography Open Database and relaxing it with the learned potential PET-OMat"}}, "values": {"exfoliation_energy_meV_per_Å2": 18.1, "exfoliation_energy_meV_per_atom": 44, "layer_band_gap_eV": 1.62, "layer_gap_is_direct": false, "layer_least_direct_gap_eV": 1.75, "layer_valence_top_at": "a point 0.3 of the way from Γ to K", "layer_conduction_bottom_at": "Γ", "layer_band_gap_hse06_eV": 1.82, "layer_band_gap_with_spin_orbit_eV": 0.61, "layer_ionisation_energy_eV": 5.73, "layer_electron_affinity_eV": 4.11, "layer_magnetic_order": "none", "layer_thickness_between_outermost_nuclei_Å": 11.22, "layer_strain_when_freed_percent": -0.3, "layer_spacing_in_the_crystal_Å": 14.23, "shortest_contact_between_layers_Å": 3.96}, "ground_state": {"method": "r²SCAN+rVV10", "program": "dft", "energy_above_hull_meV_per_atom": 23, "magnetic_order": "none"}, "notes_on_the_results": {"notes": ["Where the edges lie is less sure than the gap, since other valleys may come close.", "In HSE06, by the DFT code, at the same positions and without spin–orbit coupling, the layer's gap is 1.82 eV, indirect by 0.15 eV. The crystal's gap in HSE06 is 1.24 eV.", "In the DFT code's r²SCAN+rVV10, the layer's gap is 0.61 eV with spin–orbit coupling and 1.62 eV without."]}, "run_times": {"this_property": ["r²SCAN+rVV10 single point, 8 runs (7 atoms): from 7 s to 10 s (both of those: 50 k-points) on 4 vCPUs (AMD EPYC), summing to 71 s.", "r²SCAN+rVV10 relaxation in a fixed cell, 3 runs (7 atoms, 25 k-points, cell with vacuum): from 13 s (4 steps) to 13 s (5 steps) on 4 vCPUs (AMD EPYC), summing to 39 s.", "r²SCAN+rVV10 single point with band energies, 2 runs (7 atoms, 25 k-points, bands at 50 k-points, cell with vacuum): 7 to 9 s each on 16 vCPUs (AMD EPYC).", "r²SCAN+rVV10 single point with band energies, 9 runs (7 atoms, 25 k-points, cell with vacuum): from 9 s (bands at 6 k-points) to 17 s (bands at 31 k-points) on 4 vCPUs (AMD EPYC), summing to 2.0 min.", "HSE06 single point with band energies, 2 runs (7 atoms): 25 s (25 k-points, bands at 4 k-points, cell with vacuum) and 35 s (100 k-points, bands at 2 k-points) on 16 vCPUs (AMD EPYC).", "r²SCAN+rVV10+SOC single point with band energies, 2 runs (7 atoms, 25 k-points, cell with vacuum): 6 s (with a search for the band edges over many further k-points) and 10 s (bands at 10 k-points) on 16 vCPUs (AMD EPYC).", "Together these used 40 vCPU-minutes."]}}